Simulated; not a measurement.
{"series": "Ions by the loss of F from AlF₃₋ₙIₙ, in the gas", "what_changes": "the number of F ligands that I replaces, n", "about": "These values are gathered from the members' own records, and the series may have further members that aren't given here. A pair of members is compared in the methods that have both. The methods disagree on it if two put it in opposite orders, each by more than any stated margin, and it's otherwise too close to tell if one is within that margin. Signs are counted likewise. A percentage is null where the mean size is within the margin. Agreement between methods doesn't show that they're right.", "quantities": [{"quantity": "the threshold at 0 K of dissociative attachment, with the electron on what is lost, in eV", "methods_and_checks": ["A threshold is the least energy that an electron has to bring for the parts at rest, with no barrier or resonance calculated, and a negative one means that the step gives out energy. Single points in PySCF, in a triple-zeta basis with diffuse functions (quadruple zeta for CCSD(T)), on ωB97X-D3(BJ) structures, with a shared spin–orbit shift and, unless the value is vertical, zero-point energy. A member may never have been made. Each ion has the lowest form that any start reached. Other isomers weren't searched for, and may lie lower. Thresholds of attachment aren't checked against measurements."], "members": [{"member": "e⁻ + AlF3 → AlF2 + F⁻", "ωB97M-V": 3.31, "PBE0-D3(BJ)": 3.14, "r²SCAN-D4": 3.2, "B2GP-PLYP-D3(BJ)": 3.23, "CCSD(T)": 3.35}, {"member": "e⁻ + AlF2I → AlFI + F⁻", "ωB97M-V": 3.22, "PBE0-D3(BJ)": 3.05, "r²SCAN-D4": 3.12, "B2GP-PLYP-D3(BJ)": 3.14, "CCSD(T)": 3.27}, {"member": "e⁻ + AlFI2 → AlI2 + F⁻", "ωB97M-V": 3.13, "PBE0-D3(BJ)": 2.95, "r²SCAN-D4": 3.02, "B2GP-PLYP-D3(BJ)": 3.03, "CCSD(T)": 3.17}], "agreement": {"margin": 0.05, "all methods": {"on_each_member's_sign": {"agree": 3, "disagree": 0}, "on_each_pair's_order": {"agree": 3, "disagree": 0}}, "PBE0-D3(BJ) against ωB97M-V": {"on_each_member's_sign": {"agree": 3, "disagree": 0}, "on_each_pair's_order": {"agree": 3, "disagree": 0}, "mean_difference": -0.173, "mean_absolute_difference_as_percent_of_the_mean_size": 5.4, "mean_absolute_difference_in_changes_between_members_as_percent_of_their_mean_size": 5.6}, "r²SCAN-D4 against ωB97M-V": {"on_each_member's_sign": {"agree": 3, "disagree": 0}, "on_each_pair's_order": {"agree": 3, "disagree": 0}, "mean_difference": -0.107, "mean_absolute_difference_as_percent_of_the_mean_size": 3.3, "mean_absolute_difference_in_changes_between_members_as_percent_of_their_mean_size": 5.6}, "B2GP-PLYP-D3(BJ) against ωB97M-V": {"on_each_member's_sign": {"agree": 3, "disagree": 0}, "on_each_pair's_order": {"agree": 3, "disagree": 0}, "mean_difference": -0.0867, "mean_absolute_difference_as_percent_of_the_mean_size": 2.7, "mean_absolute_difference_in_changes_between_members_as_percent_of_their_mean_size": 11.1}, "CCSD(T) against ωB97M-V": {"on_each_member's_sign": {"agree": 3, "disagree": 0}, "on_each_pair's_order": {"agree": 3, "disagree": 0}, "mean_difference": 0.0433, "mean_absolute_difference_as_percent_of_the_mean_size": 1.3, "mean_absolute_difference_in_changes_between_members_as_percent_of_their_mean_size": 5.6}}}, {"quantity": "the threshold at 0 K of dissociative ionisation, in eV", "methods_and_checks": ["A threshold is the least energy that an electron has to bring for the parts at rest, with no barrier or resonance calculated, and a negative one means that the step gives out energy. Single points in PySCF, in a triple-zeta basis with diffuse functions (quadruple zeta for CCSD(T)), on ωB97X-D3(BJ) structures, with a shared spin–orbit shift and, unless the value is vertical, zero-point energy. A member may never have been made. Each ion has the lowest form that any start reached. Other isomers weren't searched for, and may lie lower. The check that follows covers only the members that are marked as within it. On 16 measured thresholds of dissociative ionisation (of halomethanes, three hydrides and three carbonyls), ωB97M-V is off by a mean of 0.25 eV (2.1%), which passes the limit of 3% that was set beforehand, as do its trends."], "members": [{"member": "e⁻ + AlF3 → AlF2⁺ + F + 2 e⁻", "ωB97M-V": 15.22, "PBE0-D3(BJ)": 15.16, "r²SCAN-D4": 15.29, "B2GP-PLYP-D3(BJ)": 15.25, "CCSD(T)": 15.32}, {"member": "e⁻ + AlF2I → AlFI⁺ + F + 2 e⁻", "ωB97M-V": 14.25, "PBE0-D3(BJ)": 14.14, "r²SCAN-D4": 14.3, "B2GP-PLYP-D3(BJ)": 14.21, "CCSD(T)": 14.35}, {"member": "e⁻ + AlFI2 → AlI2⁺ + F + 2 e⁻", "ωB97M-V": 13.61, "PBE0-D3(BJ)": 13.44, "r²SCAN-D4": 13.61, "B2GP-PLYP-D3(BJ)": 13.5, "CCSD(T)": 13.66}], "agreement": {"margin": 0.05, "all methods": {"on_each_member's_sign": {"agree": 3, "disagree": 0}, "on_each_pair's_order": {"agree": 3, "disagree": 0}}, "PBE0-D3(BJ) against ωB97M-V": {"on_each_member's_sign": {"agree": 3, "disagree": 0}, "on_each_pair's_order": {"agree": 3, "disagree": 0}, "mean_difference": -0.113, "mean_absolute_difference_as_percent_of_the_mean_size": 0.8, "mean_absolute_difference_in_changes_between_members_as_percent_of_their_mean_size": 6.8}, "r²SCAN-D4 against ωB97M-V": {"on_each_member's_sign": {"agree": 3, "disagree": 0}, "on_each_pair's_order": {"agree": 3, "disagree": 0}, "mean_difference": 0.04, "mean_absolute_difference_as_percent_of_the_mean_size": 0.3, "mean_absolute_difference_in_changes_between_members_as_percent_of_their_mean_size": 4.3}, "B2GP-PLYP-D3(BJ) against ωB97M-V": {"on_each_member's_sign": {"agree": 3, "disagree": 0}, "on_each_pair's_order": {"agree": 3, "disagree": 0}, "mean_difference": -0.04, "mean_absolute_difference_as_percent_of_the_mean_size": 0.4, "mean_absolute_difference_in_changes_between_members_as_percent_of_their_mean_size": 8.7}, "CCSD(T) against ωB97M-V": {"on_each_member's_sign": {"agree": 3, "disagree": 0}, "on_each_pair's_order": {"agree": 3, "disagree": 0}, "mean_difference": 0.0833, "mean_absolute_difference_as_percent_of_the_mean_size": 0.6, "mean_absolute_difference_in_changes_between_members_as_percent_of_their_mean_size": 3.1}}}, {"quantity": "the threshold at 0 K of dissociative attachment, with the electron on what remains, in eV", "methods_and_checks": ["A threshold is the least energy that an electron has to bring for the parts at rest, with no barrier or resonance calculated, and a negative one means that the step gives out energy. Single points in PySCF, in a triple-zeta basis with diffuse functions (quadruple zeta for CCSD(T)), on ωB97X-D3(BJ) structures, with a shared spin–orbit shift and, unless the value is vertical, zero-point energy. A member may never have been made. Each ion has the lowest form that any start reached. Other isomers weren't searched for, and may lie lower. Thresholds of attachment aren't checked against measurements."], "members": [{"member": "e⁻ + AlF3 → AlF2⁻ + F", "ωB97M-V": 4.56, "PBE0-D3(BJ)": 4.46, "r²SCAN-D4": 4.71, "B2GP-PLYP-D3(BJ)": 4.7, "CCSD(T)": 4.69}, {"member": "e⁻ + AlF2I → AlFI⁻ + F", "ωB97M-V": 4.03, "PBE0-D3(BJ)": 3.95, "r²SCAN-D4": 4.21, "B2GP-PLYP-D3(BJ)": 4.17, "CCSD(T)": 4.18}, {"member": "e⁻ + AlFI2 → AlI2⁻ + F", "ωB97M-V": 3.7, "PBE0-D3(BJ)": 3.63, "r²SCAN-D4": 3.9, "B2GP-PLYP-D3(BJ)": 3.84, "CCSD(T)": 3.86}], "agreement": {"margin": 0.05, "all methods": {"on_each_member's_sign": {"agree": 3, "disagree": 0}, "on_each_pair's_order": {"agree": 3, "disagree": 0}}, "PBE0-D3(BJ) against ωB97M-V": {"on_each_member's_sign": {"agree": 3, "disagree": 0}, "on_each_pair's_order": {"agree": 3, "disagree": 0}, "mean_difference": -0.0833, "mean_absolute_difference_as_percent_of_the_mean_size": 2.0, "mean_absolute_difference_in_changes_between_members_as_percent_of_their_mean_size": 3.5}, "r²SCAN-D4 against ωB97M-V": {"on_each_member's_sign": {"agree": 3, "disagree": 0}, "on_each_pair's_order": {"agree": 3, "disagree": 0}, "mean_difference": 0.177, "mean_absolute_difference_as_percent_of_the_mean_size": 4.3, "mean_absolute_difference_in_changes_between_members_as_percent_of_their_mean_size": 5.8}, "B2GP-PLYP-D3(BJ) against ωB97M-V": {"on_each_member's_sign": {"agree": 3, "disagree": 0}, "on_each_pair's_order": {"agree": 3, "disagree": 0}, "mean_difference": 0.14, "mean_absolute_difference_as_percent_of_the_mean_size": 3.4, "mean_absolute_difference_in_changes_between_members_as_percent_of_their_mean_size": 0.0}, "CCSD(T) against ωB97M-V": {"on_each_member's_sign": {"agree": 3, "disagree": 0}, "on_each_pair's_order": {"agree": 3, "disagree": 0}, "mean_difference": 0.147, "mean_absolute_difference_as_percent_of_the_mean_size": 3.6, "mean_absolute_difference_in_changes_between_members_as_percent_of_their_mean_size": 3.5}}}]}